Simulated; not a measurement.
{"formula": "Ba2SmInSe5", "space_group": "Cmc2_1", "property": "infrared spectrum", "method": {"name": "r²SCAN+rVV10, from the harmonic vibrations at Γ and the Born charges, with the response to a field in r²SCAN", "program": "our DFT code", "known_error": "In our tests of r²SCAN on 200 measured infrared and Raman lines of 41 crystals, half of the frequencies were within 1.6% and nine in ten within 7%, soft ones worst, but no intensity was compared with a measurement; none of those tests used our PAW files with 4f in the core."}, "notes": ["By symmetry, the optical modes are 9A2, seen in Raman spectra alone; and 17A1 + 8B1 + 17B2, seen in both Raman and infrared spectra.", "Only a few kinds of bond are examined in naming a mode's motion, so it may also stretch others.", "The lines are at their harmonic, transverse frequencies. Stability away from Γ wasn't calculated. Intensities are areas, averaged over directions and for a mole of the formula as it's written. A relative one has the largest as 100, and is null where symmetry forbids the line. Brackets give the direction of the field that is absorbed. Only the main shares of the kinetic energy are given.", "The remaining notes are on the crystal's structure and ground state.", "Sm is calculated as trivalent, with its 4f electrons held in the core, so their moment and levels are left out. Its PAW file is pslibrary's, regenerated with an added f projector that was set by agreement with VASP.", "Sm's empty 4f level may really lie below the conduction band, and narrow the gap.", "The gap in r²SCAN+rVV10 is typically 20 to 30% too narrow, by our tests."], "caution": "Some of these results are doubtful; see the notes after them.", "structure": {"cell": {"a": 4.302, "b": 18.905, "c": 13.325}, "sites": [["Ba", "4a", 0, 0.1164, 0], ["Ba", "4a", 0, 0.1312, 0.3675], ["Sm", "4a", 0, 0.211, 0.6646], ["In", "4a", 0, 0.4486, 0.2449], ["Se", "4a", 0, 0.0481, 0.6322], ["Se", "4a", 0, 0.2909, 0.021], ["Se", "4a", 0, 0.3143, 0.3158], ["Se", "4a", 0, 0.3588, 0.6813], ["Se", "4a", 0, 0.4948, 0.9166]], "relaxed_in": "r²SCAN+rVV10", "starting_structure": "a measured one from the Crystallography Open Database"}, "values": {"infrared_active_lines": 42, "strongest_line_cm-1": 143, "its_intensity_km_per_mol": 275, "total_intensity_km_per_mol": 1873, "highest_polar_longitudinal_frequency_cm-1": 248, "lines": [{"frequency_cm-1": 36, "symmetry": "A1 (∥ c)", "relative_intensity": 2, "raman_active": true, "kinetic_energy": "Se 47%, Sm 21%, Ba 18%"}, {"frequency_cm-1": 42, "symmetry": "A1 (∥ c)", "relative_intensity": 0, "raman_active": true, "kinetic_energy": "Ba 33%, In 33%, Se 30%"}, {"frequency_cm-1": 45, "symmetry": "A2", "relative_intensity": null, "raman_active": true, "kinetic_energy": "Se 39%, Sm 33%, In 26%"}, {"frequency_cm-1": 45, "symmetry": "B2 (∥ b)", "relative_intensity": 0, "raman_active": true, "kinetic_energy": "Ba 44%, Se 28%, Sm 25%"}, {"frequency_cm-1": 56, "symmetry": "A2", "relative_intensity": null, "raman_active": true, "kinetic_energy": "Ba 54%, Se 30%"}, {"frequency_cm-1": 58, "symmetry": "A1 (∥ c)", "relative_intensity": 0, "raman_active": true, "kinetic_energy": "Ba 35%, Se 32%, In 22%"}, {"frequency_cm-1": 58, "symmetry": "B1 (∥ a)", "relative_intensity": 0, "raman_active": true, "kinetic_energy": "In 41%, Se 32%, Ba 26%"}, {"frequency_cm-1": 58, "symmetry": "B2 (∥ b)", "relative_intensity": 3, "raman_active": true, "kinetic_energy": "Se 52%, In 35%"}, {"frequency_cm-1": 62, "symmetry": "A2", "relative_intensity": null, "raman_active": true, "kinetic_energy": "Ba 64%, Se 27%"}, {"frequency_cm-1": 63, "symmetry": "B2 (∥ b)", "relative_intensity": 0, "raman_active": true, "kinetic_energy": "In 34%, Se 26%, Ba 23%"}, {"frequency_cm-1": 63, "symmetry": "B1 (∥ a)", "relative_intensity": 0, "raman_active": true, "kinetic_energy": "Sm 45%, Se 34%"}, {"frequency_cm-1": 67, "symmetry": "A2", "relative_intensity": null, "raman_active": true, "kinetic_energy": "Se 29%, Sm 25%, Ba 24%"}, {"frequency_cm-1": 69, "symmetry": "A1 (∥ c)", "relative_intensity": 6, "raman_active": true, "kinetic_energy": "Ba 42%, Se 25%, In 17%"}, {"frequency_cm-1": 70, "symmetry": "B2 (∥ b)", "relative_intensity": 5, "raman_active": true, "kinetic_energy": "Ba 41%, Se 27%, In 26%"}, {"frequency_cm-1": 76, "symmetry": "A1 (∥ c)", "relative_intensity": 6, "raman_active": true, "kinetic_energy": "Se 54%, Ba 26%"}, {"frequency_cm-1": 79, "symmetry": "B2 (∥ b)", "relative_intensity": 13, "raman_active": true, "kinetic_energy": "Se 40%, Ba 39%, Sm 19%"}, {"frequency_cm-1": 79, "symmetry": "B1 (∥ a)", "relative_intensity": 0, "raman_active": true, "kinetic_energy": "Ba 95%"}, {"frequency_cm-1": 87, "symmetry": "B2 (∥ b)", "relative_intensity": 0, "raman_active": true, "kinetic_energy": "Ba 77%, Se 16%"}, {"frequency_cm-1": 95, "symmetry": "A1 (∥ c)", "relative_intensity": 5, "raman_active": true, "kinetic_energy": "Ba 72%, Se 21%"}, {"frequency_cm-1": 103, "symmetry": "A1 (∥ c)", "relative_intensity": 2, "raman_active": true, "kinetic_energy": "Ba 56%, Se 36%"}, {"frequency_cm-1": 103, "symmetry": "B1 (∥ a)", "relative_intensity": 2, "raman_active": true, "kinetic_energy": "Se 95%"}, {"frequency_cm-1": 109, "symmetry": "B2 (∥ b)", "relative_intensity": 12, "raman_active": true, "kinetic_energy": "Se 68%, Ba 18%"}, {"frequency_cm-1": 111, "symmetry": "A2", "relative_intensity": null, "raman_active": true, "kinetic_energy": "Se 82%"}, {"frequency_cm-1": 111, "symmetry": "B2 (∥ b)", "relative_intensity": 3, "raman_active": true, "kinetic_energy": "Se 54%, Ba 41%"}, {"frequency_cm-1": 114, "symmetry": "A1 (∥ c)", "relative_intensity": 6, "raman_active": true, "kinetic_energy": "Se 71%, Ba 20%"}, {"frequency_cm-1": 115, "symmetry": "A2", "relative_intensity": null, "raman_active": true, "kinetic_energy": "Se 76%, Ba 24%"}, {"frequency_cm-1": 115, "symmetry": "B1 (∥ a)", "relative_intensity": 28, "raman_active": true, "kinetic_energy": "Se 76%, Sm 20%"}, {"frequency_cm-1": 118, "symmetry": "A2", "relative_intensity": null, "raman_active": true, "kinetic_energy": "Se 70%, Ba 15%"}, {"frequency_cm-1": 120, "symmetry": "A1 (∥ c)", "relative_intensity": 6, "raman_active": true, "kinetic_energy": "Se 62%, Ba 23%"}, {"frequency_cm-1": 120, "symmetry": "B2 (∥ b)", "relative_intensity": 11, "raman_active": true, "kinetic_energy": "Se 62%, Ba 23%"}, {"frequency_cm-1": 121, "symmetry": "B1 (∥ a)", "relative_intensity": 89, "raman_active": true, "kinetic_energy": "Se 68%, Ba 31%"}, {"frequency_cm-1": 131, "symmetry": "A1 (∥ c)", "relative_intensity": 59, "raman_active": true, "kinetic_energy": "Se 73%, Ba 26%"}, {"frequency_cm-1": 131, "symmetry": "B2 (∥ b)", "relative_intensity": 57, "raman_active": true, "kinetic_energy": "Se 74%, Ba 15%"}, {"frequency_cm-1": 138, "symmetry": "A1 (∥ c)", "relative_intensity": 20, "raman_active": true, "kinetic_energy": "Se 65%, Sm 23%"}, {"frequency_cm-1": 138, "symmetry": "B2 (∥ b)", "relative_intensity": 64, "raman_active": true, "kinetic_energy": "Se 75%, Ba 20%"}, {"frequency_cm-1": 143, "symmetry": "B1 (∥ a)", "relative_intensity": 100, "raman_active": true, "kinetic_energy": "Se 82%"}, {"frequency_cm-1": 144, "symmetry": "A2", "relative_intensity": null, "raman_active": true, "kinetic_energy": "Se 80%, Sm 15%"}, {"frequency_cm-1": 154, "symmetry": "B2 (∥ b)", "relative_intensity": 11, "raman_active": true, "kinetic_energy": "Se 73%", "motion": "stretches In–Se"}, {"frequency_cm-1": 155, "symmetry": "A1 (∥ c)", "relative_intensity": 8, "raman_active": true, "kinetic_energy": "Se 79%, Sm 17%"}, {"frequency_cm-1": 160, "symmetry": "A1 (∥ c)", "relative_intensity": 16, "raman_active": true, "kinetic_energy": "Se 73%, Sm 25%"}, {"frequency_cm-1": 166, "symmetry": "B2 (∥ b)", "relative_intensity": 2, "raman_active": true, "kinetic_energy": "Se 90%"}, {"frequency_cm-1": 169, "symmetry": "A1 (∥ c)", "relative_intensity": 0, "raman_active": true, "kinetic_energy": "Se 88%", "motion": "stretches In–Se"}, {"frequency_cm-1": 171, "symmetry": "B2 (∥ b)", "relative_intensity": 9, "raman_active": true, "kinetic_energy": "Se 92%"}, {"frequency_cm-1": 174, "symmetry": "A1 (∥ c)", "relative_intensity": 2, "raman_active": true, "kinetic_energy": "Se 83%"}, {"frequency_cm-1": 174, "symmetry": "B2 (∥ b)", "relative_intensity": 26, "raman_active": true, "kinetic_energy": "Se 70%, Sm 26%"}, {"frequency_cm-1": 180, "symmetry": "A1 (∥ c)", "relative_intensity": 14, "raman_active": true, "kinetic_energy": "Se 69%, In 18%"}, {"frequency_cm-1": 191, "symmetry": "B2 (∥ b)", "relative_intensity": 6, "raman_active": true, "kinetic_energy": "Se 59%, Sm 27%"}, {"frequency_cm-1": 194, "symmetry": "B1 (∥ a)", "relative_intensity": 46, "raman_active": true, "kinetic_energy": "Se 65%, In 35%", "motion": "stretches In–Se"}, {"frequency_cm-1": 194, "symmetry": "A2", "relative_intensity": null, "raman_active": true, "kinetic_energy": "Se 66%, In 34%", "motion": "stretches In–Se"}, {"frequency_cm-1": 236, "symmetry": "A1 (∥ c)", "relative_intensity": 37, "raman_active": true, "kinetic_energy": "In 50%, Se 49%", "motion": "stretches In–Se"}, {"frequency_cm-1": 247, "symmetry": "B2 (∥ b)", "relative_intensity": 3, "raman_active": true, "kinetic_energy": "Se 51%, In 48%", "motion": "stretches In–Se"}]}, "ground_state": {"method": "r²SCAN+rVV10", "program": "our DFT code", "energy_above_hull_meV_per_atom": 0, "magnetic_order_without_4f_moments": "none"}, "notes_on_the_results": {"notes": ["The second strongest line, at 121 cm⁻¹, is 89% as strong as the strongest, so a small error could make them change places.", "The Born charges, as means over directions and each element's atoms, are 2.72 for Ba, 3.66 for Sm, 2.78 for In and −2.37 for Se. A line's dipole needn't follow from the mean Born charges, since their principal values run from 2.72 to 4.56 for Sm and from −3.40 to −1.53 for Se."]}, "run_times": {"this_property": ["Our DFT code, r²SCAN+rVV10 finite-difference Γ-point phonons with their ground state (18 atoms, 40 k-points): 15 min on 16 vCPUs (AMD EPYC).", "Our DFT code, r²SCAN DFPT permittivity and Born charges with their ground state, 2 runs (18 atoms): 11 min (40 k-points, 80-point k-mesh for the field's response in a reduced basis) and 20 min (120 k-points, 576-point k-mesh for the field's response in a reduced basis) on 16 vCPUs.", "Together these used 12 vCPU-hours."]}}